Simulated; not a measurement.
{"material": "amorphous As₄₀Te₃₃Se₂₇", "nominal_atomic_percent": {"As": 40.0, "Se": 27.0, "Te": 33.0}, "how_its_cells_were_made": "A learned potential (a NEP) cooled 6 melts of about 100 atoms (starting temperature 1200 K) at 0.7 K/ps, under 0.3 GPa, and another, PET-MAD, annealed them. VASP, in r²SCAN+rVV10 without spin, then relaxed each glass's atoms and volume at 0 K. The melts were cooled under a load, which was chosen to bring six trial glasses near their measured densities. So fast a quench leaves more disorder than a real glass has, and the composition may really crystallise or unmix.", "cell": "Number 6 of 6. One cell's values scatter about the glass's.", "atoms_in_the_cell": {"As": 40, "Se": 27, "Te": 33}, "structure": {"method": "A learned potential's quench, last relaxed in r²SCAN+rVV10 by our DFT code.", "cubic_cell_side_angstrom": 14.693, "positions_angstrom": {"As": [[12.83, 0.59, 7.06], [0.4, 8.81, 3.4], [6.53, 7.07, 6.96], [3.91, 6.53, 4.0], [5.7, 13.07, 13.64], [1.77, 9.42, 9.0], [10.86, 10.71, 13.97], [11.96, 10.89, 8.12], [11.17, 2.98, 8.79], [0.53, 2.49, 13.89], [2.18, 13.15, 1.26], [5.24, 2.8, 13.84], [3.85, 2.11, 11.9], [11.92, 1.47, 1.23], [12.48, 7.54, 12.33], [14.67, 13.67, 0.1], [6.28, 13.52, 7.49], [6.18, 4.68, 12.46], [7.38, 11.38, 9.6], [13.18, 7.71, 6.54], [8.38, 2.25, 0.58], [12.85, 8.0, 0.05], [5.79, 8.29, 10.36], [12.93, 11.13, 1.91], [4.68, 2.11, 6.25], [7.27, 4.79, 4.01], [4.3, 9.19, 1.63], [8.78, 3.49, 11.14], [11.38, 11.49, 5.68], [0.68, 0.26, 12.82], [1.37, 1.84, 6.43], [13.17, 12.59, 10.91], [11.02, 0.6, 3.33], [0.66, 5.86, 2.54], [9.89, 9.44, 5.89], [10.69, 7.05, 0.84], [14.17, 9.02, 9.84], [0.43, 13.53, 9.62], [0.8, 7.96, 5.75], [2.31, 11.27, 14.3]], "Se": [[6.66, 1.22, 7.25], [3.54, 8.93, 3.93], [10.2, 2.79, 6.53], [5.02, 3.76, 10.56], [11.28, 12.82, 9.41], [2.12, 9.1, 0.54], [6.26, 6.86, 3.42], [4.07, 7.32, 7.05], [6.94, 6.46, 9.28], [10.0, 0.61, 14.68], [2.95, 5.91, 1.79], [0.09, 11.61, 13.48], [9.91, 4.89, 9.54], [9.71, 6.28, 13.43], [5.66, 9.92, 8.62], [11.15, 9.51, 11.88], [9.98, 9.48, 8.32], [6.82, 4.75, 6.44], [7.14, 1.42, 13.28], [3.81, 14.32, 14.38], [14.23, 2.4, 7.87], [6.81, 12.19, 0.95], [1.14, 10.12, 6.76], [2.09, 3.66, 12.5], [3.1, 1.71, 8.08], [3.99, 13.18, 6.74], [0.12, 8.28, 12.02]], "Te": [[4.85, 11.67, 2.46], [12.42, 8.91, 3.29], [13.35, 0.37, 4.48], [0.43, 11.49, 3.48], [9.69, 1.24, 10.16], [14.08, 6.62, 8.75], [10.82, 12.41, 2.63], [3.35, 5.03, 7.89], [7.01, 1.07, 2.51], [9.15, 9.17, 0.62], [7.51, 10.16, 11.99], [12.91, 0.4, 11.85], [9.76, 13.38, 6.51], [3.4, 7.41, 11.04], [5.43, 3.26, 2.87], [7.52, 10.28, 5.17], [4.66, 10.74, 12.95], [2.04, 4.24, 5.48], [12.94, 4.03, 11.78], [14.41, 13.17, 7.15], [5.96, 13.53, 10.14], [12.76, 5.61, 5.02], [10.18, 5.25, 5.96], [7.88, 12.95, 4.57], [2.36, 11.81, 9.86], [0.16, 3.22, 2.98], [10.8, 3.35, 2.61], [4.66, 6.68, 13.33], [14.06, 5.67, 0.24], [4.03, 0.01, 4.72], [9.06, 12.33, 12.91], [10.68, 3.86, 13.2], [1.98, 1.93, 1.42]]}}, "density": {"method": "The volume that VASP's r²SCAN+rVV10 gave after the learned potential's quench.", "known_error": "It was about 4% under the measured density in 32 chalcogenide glasses and films.", "g_per_cm3": 4.89}, "thermal_conductivity": {"method": "Calculated by the harmonic theory of Allen and Feldman, in r²SCAN+rVV10 without spin, by our plane-wave PAW DFT code. That relaxed the cell's atoms again at its volume, to 0.003 eV/Å, and found its force constants by perturbation theory, at 300 eV and Γ. They were interpolated to 4×4×4 wavevectors, with the long-ranged forces of the Born charges. A mode's diffusivity sums its couplings to the others by the heat flux, and we gave that sum's delta function a Gaussian's standard deviation of 0.33 meV, which is four spacings of the lower half of the modes. The modes have Bose–Einstein statistics, and the structure is frozen at every temperature. Anharmonicity, the long free paths of sound waves, any electrons' heat and a film's interfaces are left out.", "known_error": "It usually reads low, and it failed its check on changes. For about 35 chalcogenide glasses and films at room temperature, it gave a median of about 0.75 of the measured value, and 0.6 to 1.15 for eight in ten. Most bulk selenides read about 0.7, as did Ge₂Sb₂Te₅, the best-measured film, while one laboratory's films and two Te-rich glasses mostly read high. It followed the changes among bulk Ge–Ga–Se glasses, but among like tellurides it did worse than assuming none. Other temperatures are unchecked, and many such glasses soften or crystallise below 600 K.", "at_300_k_w_per_m_k": 0.126, "along_x_y_and_z_at_300_k_w_per_m_k": [0.119, 0.127, 0.131], "by_temperature_w_per_m_k": {"100 K": 0.117, "150 K": 0.122, "200 K": 0.124, "250 K": 0.125, "300 K": 0.126, "400 K": 0.126, "500 K": 0.126, "600 K": 0.127}}, "dielectric_response": {"method": "Perturbation theory in r²SCAN+rVV10 by our DFT code, on one shifted k-point, with the ions' part from the harmonic modes at Γ. One soft mode can dominate that part in a cell.", "known_error": "These weren't checked against measurements, and defect levels in a quenched cell's gap can inflate them. In 99 chalcogenide cells the electronic constant was a median 6% above that of a method in VASP, and the static one 9%. In this cell, the program warned that the k-points may be too few for this response.", "electronic_dielectric_constant": 11.2, "static_dielectric_constant": 18.5, "mean_born_charges_e": {"As": 1.3, "Se": -1.34, "Te": -0.49}}, "run_times": ["r²SCAN+rVV10 relaxation, perturbation theory with a field and Allen–Feldman sums in our DFT code (100 atoms): 1,224 s on 16 vCPUs (AMD EPYC)."]}